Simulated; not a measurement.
{"formula": "Mn3Cr(PO4)6", "space_group": "R3", "property": "surface energy and band edges", "of": {"face": "(0 1 -1 2)", "terminations": ["O, with O at 0.24 Å and O at 0.91 Å beneath it as cut", "O, with O at 0.21 Å and O at 1.01 Å beneath it as cut"]}, "method": {"name": "r²SCAN on a slab, with HSE06 for the band edges that are marked so", "program": "dft"}, "notes": ["The cut isn't flat, but goes round some atoms.", "The cut breaks 4.4 Mn–O (1.85 to 1.90 Å) and 1.5 Cr–O (1.79 Å) bonds per nm², for the two new faces together.", "The slab's two sides differ, so its energy and stress are their means, and any pair of numbers is in the order of the terminations.", "In r²SCAN+U (U = 1.7 eV on Mn and 1 eV on Cr) the crystal has a gap of 0.41 eV. Here it's relaxed and cut without the U, which our slabs keep only for closed shells, or for magnets with a clear gap. The slab's d or f electrons may still have settled in other orbitals than the crystal's, which isn't checked directly.", "The slab is bare and stoichiometric. A learned potential (PET-OMat) chose its cut and starting positions, from which r²SCAN relaxed it, with its middle held.", "The remaining notes are on the crystal's structure and ground state.", "r²SCAN can choose the wrong magnetic order, or give one to a crystal that really has none."], "caution": "Some of these results are doubtful; see the notes after them.", "values": {"mean_surface_energy_J_per_m2": null, "ionisation_energy_eV": null, "electron_affinity_eV": null}, "structure": {"cell": {"a": 8.094, "c": 21.316}, "sites": [["Mn", "3a", 0, 0, 0], ["Mn", "3a", 0, 0, 0.2155], ["Mn", "3a", 0, 0, 0.508], ["Cr", "3a", 0, 0, 0.7214], ["P", "9b", 0.0003, 0.7219, 0.1116], ["P", "9b", 0.0019, 0.2857, 0.6092], ["O", "9b", 0.0004, 0.81, 0.0489], ["O", "9b", 0.0293, 0.1969, 0.9486], ["O", "9b", 0.0842, 0.2166, 0.5571], ["O", "9b", 0.0913, 0.2224, 0.2651], ["O", "9b", 0.1485, 0.4821, 0.3382], ["O", "9b", 0.1617, 0.6821, 0.437], ["O", "9b", 0.1974, 0.75, 0.1234], ["O", "9b", 0.2017, 0.7518, 0.8313]], "relaxed_in": "r²SCAN", "starting_structure": "a calculated one from the Alexandria database", "slab": {"atoms": 102, "thickness_A": 17.6, "surface_cell": {"a": 8.09, "b": 8.5, "gamma": 90.0}}}, "ground_state": {"method": "r²SCAN", "program": "dft", "energy_above_hull_meV_per_atom": 61, "magnetic_order": "ferrimagnetic"}, "notes_on_the_results": {"notes": ["Those differ slightly, which adds to the error of any difference between the runs, and can by itself fail a check.", "The slab, or the cell that it's set against, may not have kept the crystal's state of spins and orbitals, since the slab has under a quarter of that cell's gap. So its figures are unreliable, and none is given as a value.", "The remaining notes are on the crystal's structure and ground state.", "Without a U, the gap in r²SCAN of a compound with moments on an open d shell can be several times too narrow."], "on_the_method": {"known_error": "None applies, since it gives no value."}}, "run_times": {"this_property": ["The learned potential PET-OMat, first guess at the structure, which DFT may not use (34 atoms): 10 s on 4 vCPUs (Intel Xeon).", "The learned potential PET-OMat, screening and relaxations of candidate slabs, 5 runs: from 7 s (at most 96 atoms) to 12 min (at most 200 atoms, 11 faces) on 16 vCPUs, summing to 26 min.", "r²SCAN single point, 20 runs (spin-polarised): from 47 s (34 atoms, 96 k-points) to 18 min (102 atoms, 49 k-points, cell with vacuum) on 16 vCPUs, summing to 2.1 h.", "r²SCAN single point, 4 runs (170 atoms, 35 k-points, spin-polarised, cell with vacuum): 17 to 46 min each on 32 vCPUs, summing to 2.0 h.", "r²SCAN relaxation in a fixed cell, 10 runs (spin-polarised, cell with vacuum): from 4.4 min (68 atoms, 25 k-points, 5 steps) to 35 min (102 atoms, 20 k-points, 12 steps) on 16 vCPUs, summing to 2.4 h.", "r²SCAN relaxation in a fixed cell, 2 runs (170 atoms, 20 k-points, spin-polarised, cell with vacuum): 18 min (9 steps) and 23 min (10 steps) on 32 vCPUs (Intel Xeon).", "r²SCAN single point with band energies, 3 runs (spin-polarised, cell with vacuum): from 8.7 min (102 atoms, 49 k-points, bands at 20 k-points) to 19 min (170 atoms, 35 k-points, bands at 17 k-points) on 32 vCPUs, summing to 46 min.", "r²SCAN single point with band energies, 3 runs (spin-polarised): from 12 s (34 atoms, 25 k-points, bands at 1 k-point) to 13 min (102 atoms, 49 k-points, bands at 20 k-points, cell with vacuum) on 16 vCPUs (AMD EPYC), summing to 14 min.", "HSE06 single point with band energies (34 atoms, 25 k-points, bands at 3 k-points, spin-polarised): 2.3 min on 16 vCPUs (AMD EPYC).", "HSE06 single point, 2 runs (68 atoms, 9 k-points, spin-polarised, cell with vacuum): 11 to 12 min each on 16 vCPUs (AMD EPYC).", "HSE06 single point (102 atoms, 6 k-points, spin-polarised, cell with vacuum): 20 min on 32 vCPUs (Intel Xeon).", "r²SCAN single point (102 atoms, 35 k-points, spin-polarised, cell with vacuum): 28 min on 32 vCPUs (AMD EPYC).", "r²SCAN single point (102 atoms, 6 k-points, spin-polarised, cell with vacuum): 16 min on 16 vCPUs (Intel Xeon).", "HSE06 single point, with its SCF unconverged, 2 runs (102 atoms, 6 k-points, spin-polarised, cell with vacuum): 19 min to 1.7 h each on 32 vCPUs.", "Together these used 293 vCPU-hours.", "These runs were for 4 cuts of its faces together."]}}